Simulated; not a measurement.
{"formula": "Ca3Ce2HfN6", "space_group": "C2/m", "property": "orbital make-up of the electronic states", "method": {"name": "r²SCAN, with Löwdin's projections of the states", "program": "our DFT code", "known_error": "In our tests on 61 crystals, our DFT code and VASP agreed within 0.05 eV on a centre and 1 point on a share nine times in ten, but another choice of orbitals often changes a share by 10 to 60% of itself, and typically moves a centre by 0.1 eV, or by 0.3 for an early metal's d and 0.7 for a metal's p."}, "notes": ["Our DFT code projects the states on free atoms' orbitals, made orthogonal by Löwdin's method, and our own script averages over energy, so counts and shares are approximate.", "A shell's centre is the mean energy of the middle 80% of its filled states, over all its element's atoms, and its marks are the means around their 10% and 90% points. Its count includes its share of the bonds, so a formally empty shell has one too.", "What a shell has below the lowest energy that is counted, as in the 2s bands of N, O and F, is left out, so its count can be short.", "Energies are from the valence-band top, and states are counted down to −12 eV. A shell may have gaps between its marks, so its centre is a mean and needn't be a level. Weight in a distant band can pull a mark far out, and the centre too.", "The shares of the highest filled and the lowest empty state are means over any states that are degenerate with them. Those within 0.3 eV can differ, since a flatter band nearby can outweigh that state.", "The rest of the states lies in shells that aren't named, such as most elements' outer s, or in no orbital, as between the atoms. Most metals' empty p shells aren't projected on, so their neighbours' counts and shares take in part of that weight.", "The empty d shell of Ca is projected on for the shares, and not for the counts.", "The d shells of Ca and Ce are wide enough to take in part of the neighbours' states, so their weight in the filled states can be too high.", "These states are calculated without spin–orbit coupling, which would split Ce 4f and Hf 5d.", "The remaining notes are on the crystal's structure and ground state.", "The gap in r²SCAN is typically 20 to 30% too narrow, by our tests."], "structure": {"cell": {"a": 6.009, "b": 10.416, "c": 5.995, "beta": 109.49}, "sites": [["Ca", "2a", 0, 0, 0], ["Ca", "4g", 0, 0.3374, 0], ["Ce", "4h", 0, 0.167, 0.5], ["Hf", "2d", 0, 0.5, 0.5], ["N", "4i", 0.2556, 0, 0.717], ["N", "8j", 0.2309, 0.3419, 0.7191]], "relaxed_in": "r²SCAN", "starting_structure": "a calculated one from the Alexandria database"}, "values": {"filled_shells": {"Ce 5d": {"electrons_per_atom": 1.8, "centre_eV": -2.08, "lower_mark_eV": -4.5, "upper_mark_eV": -0.8}, "Ce 4f": {"electrons_per_atom": 1.0, "centre_eV": -0.78, "lower_mark_eV": -2.3, "upper_mark_eV": -0.2}, "Hf 5d": {"electrons_per_atom": 2.1, "centre_eV": -2.08, "lower_mark_eV": -6.3, "upper_mark_eV": -0.9}, "N 2p": {"electrons_per_atom": 4.3, "centre_eV": -1.44, "lower_mark_eV": -2.8, "upper_mark_eV": -0.3}}, "shares_within_0.3_eV_of_the_valence_band_top_percent": {"N 2p": 73, "Ce 4f": 11, "Ca 3d": 6, "Ce 5d": 3, "Hf 5d": 1, "the rest": 6}, "shares_within_0.3_eV_of_the_conduction_band_bottom_percent": {"Ce 4f": 86, "Ca 3d": 6, "Ce 5d": 3, "Hf 5d": 3, "N 2p": 1, "the rest": 1}, "shares_of_the_highest_filled_state_percent": {"N 2p": 77, "Ce 4f": 15, "Ce 5d": 2, "the rest": 6}, "shares_of_the_lowest_empty_state_percent": {"Ce 4f": 72, "Ca 3d": 13, "Ce 5d": 7, "Hf 5d": 5, "N 2p": 2, "the rest": 2}}, "ground_state": {"method": "r²SCAN", "program": "our DFT code", "energy_above_hull_meV_per_atom": 16, "magnetic_order": "none"}, "run_times": {"this_property": ["Our DFT code, r²SCAN single point with density of states, 2 runs (12 atoms, 5×5×5 k-mesh, 1,210-point k-mesh for the density of states): 16 to 42 s each on 16 vCPUs.", "Of these, the runs added for the analysis of the shells (methods run: r²SCAN) used 11 vCPU-minutes.", "Of these, the runs added for the analysis of the band edges (methods run: r²SCAN) used 4.3 vCPU-minutes.", "A calculation may also rest on runs that weren't added for it."]}}